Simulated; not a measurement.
{"formula": "TiOF", "space_group": "Pmmn", "property": "magnetic ground state among collinear orders", "method": {"name": "r²SCAN+U+rVV10 (U = 1.4 eV on Ti)", "program": "dft", "known_error": "On oxides and halides with a U in our tests, it told rightly whether a magnet has a net moment or is an antiferromagnet in 158 of 184, missed measured ordered moments by 0.3 μB on average, and gave an order to 10 of 11 that really have none. Its competing phases and elements may have used any of our builds. Put on one zero, their energies agreed within 0.13 meV per atom in nine of ten, but about one magnetic run in fifty ended in another state."}, "notes": ["The moments are spins alone, and a site's is that within a sphere whose radius is about 0.4 of its atom's shortest bond.", "A U can give moments to a compound with one d electron that really has none, as it does the metal SrVO₃, and VO₂, whose ions really pair."], "caution": "Some of these results are doubtful; see the notes after them.", "values": {"magnetic_order": "antiferromagnetic", "kind_of_order_is_decided_in_this_method": true, "net_moment_μB_per_formula_unit": 0.0, "site_moments_μB": {"Ti": [0.71, -0.71]}, "list_of_orders": [{"order": "the ground state's order (spins opposed in none of the Ti–Ti pairs at 3.18 Å, none at 3.77 Å, all at 4.30 Å and all at 5.47 Å)", "energy_meV_per_magnetic_atom": -1.0}, {"order": "parallel spins", "energy_meV_per_magnetic_atom": 0}, {"order": "spins opposed in half of the Ti–Ti pairs at 3.18 Å, all at 3.77 Å, half at 4.30 Å and all at 5.47 Å", "energy_meV_per_magnetic_atom": 0.4}, {"order": "spins opposed in half of the Ti–Ti pairs at 3.18 Å, all at 3.77 Å, half at 4.30 Å and none at 5.47 Å", "energy_meV_per_magnetic_atom": 0.5}]}, "structure": {"origin_choice": 2, "cell": {"a": 3.284, "b": 3.767, "c": 5.47}, "sites": [["Ti", "2a", 0.25, 0.25, 0.1796], ["O", "2b", 0.25, 0.75, 0.0773], ["F", "2b", 0.25, 0.75, 0.6008]], "relaxed_in": "r²SCAN+U+rVV10 (U = 1.4 eV on Ti)", "starting_structure": "a calculated one from the Open Quantum Materials Database"}, "ground_state": {"method": "r²SCAN+U+rVV10", "program": "dft", "energy_above_hull_meV_per_atom": 21}, "notes_on_the_results": {"notes": ["By their coarse meshes of k-points, the list's energies can be several meV off.", "The crystal lies 21 meV per atom above another structure of this formula, one from our own calculations in space group Pmn2_1.", "Spins are parallel out to 3.77 Å, and opposed in all of the Ti–Ti pairs at 4.30 Å and in none at 5.00 Å. The spins form (001) layers 2.0 to 3.5 Å apart, two up and two down. The pairs that O bridges at over 140° are Ti–O–Ti at 3.77 Å (147°), all parallel.", "This is the lowest state found from 17 collinear starts. The list's distances and energies, per Ti, are from rougher runs with fewer k-points, on the structure relaxed from parallel spins. With the two compared states relaxed and with the full k-points, this state lies 1.0 meV per Ti below parallel spins. The list leaves out further states, from +0.7 up.", "The electrons with a U may settle in several states, and this is the lowest that a search found in this cell. A run that starts from free atoms' orbitals, with high parallel spins, ends instead in a metal. That lies 21 meV per atom above the lowest state that a search of the orbitals finds, with both on a starting guess that a learned potential had relaxed and DFT hadn't."]}}